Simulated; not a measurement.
{"formula": "SrCo2Fe(PO4)3", "space_group": "Imma", "property": "phonon spectrum", "method": {"name": "harmonic phonons by finite displacements in r²SCAN+U", "program": "The DFT code for the forces and phonopy 4.13 for the interpolation, with our own scripts for the force constants and sums", "known_error": "In our tests of r²SCAN on magnetic insulators, mostly with a U, the highest optical frequency at Γ, without any longitudinal shift, was typically 1% from the measured one and at worst 35% (17 crystals), and the entropy, which lacks the spins' part, up to 22% too low (4)."}, "notes": ["The force constants are from frozen waves at 5 distinct wavevectors, on a superlattice that is at least 13 Å across.", "The LO–TO splitting is from Born charges and ε∞ found by perturbation theory with PBEsol+U, on the crystal as relaxed in PBEsol+U, with a U of 3.32 eV on Co and 3.5 eV on Fe, so the longitudinal modes and the highest frequency are less sure than the rest.", "The optical frequencies at Γ are without the shift of the longitudinal modes.", "The sums over the modes are given whether or not the crystal survives to each temperature, and leave out anharmonicity, thermal expansion and the spins' part.", "An instability between the calculated wavevectors could be missed, as could a weak one to a uniform strain.", "The Debye temperature is that of a Debye spectrum with the same mean frequency, and can lie far from the usual one, which rests on the sound waves.", "The dispersion's lines are in the reciprocal axes of the conventional cell, and run from Γ up to the wave that doubles the primitive cell. A point with * is interpolated, which is least sure for the lowest branches, and can make a real mode imaginary. At ζ = 0 the longitudinal modes have their shift for that direction. Only the lowest and the highest modes are listed, and … stands for the rest.", "Wavevectors q are in the reciprocal axes of the conventional cell. After ≡ comes the shortest equivalent one.", "The remaining notes are on the crystal's structure and ground state.", "In our tests on oxides, the gap in r²SCAN with a U missed measured ones by 0.5 eV on average, and was about as often too wide as too narrow.", "r²SCAN+U can choose the wrong magnetic order, or give one to a crystal that really has none."], "structure": {"cell": {"a": 10.425, "b": 13.293, "c": 6.563}, "sites": [["Sr", "4e", 0, 0.25, 0.4041], ["Co", "8g", 0.25, 0.6329, 0.25], ["Fe", "4a", 0, 0, 0], ["P", "4e", 0, 0.25, 0.9102], ["P", "8g", 0.25, 0.0722, 0.25], ["O", "8h", 0, 0.1564, 0.046], ["O", "8i", 0.1172, 0.25, 0.765], ["O", "16j", 0.1386, 0.0043, 0.7957], ["O", "16j", 0.2105, 0.1359, 0.4323]], "relaxed_in": "r²SCAN+U (U = 2.3 eV on Co and 2.5 eV on Fe)", "starting_structure": "a calculated one from the Materials Cloud three-dimensional crystals database, as copied in the data set Massive Atomic Diversity"}, "values": {"has_imaginary_modes": false, "highest_frequency_cm-1": 1172, "optical_frequencies_at_gamma_cm-1": [83, 91, 99, 99, 107, 109, 120, 126, 130, 134, 139, 140, 150, 150, 154, 161, 170, 172, 176, 185, 190, 190, 204, 212, 215, 219, 220, 226, 229, 230, 230, 232, 234, 244, 244, 244, 255, 259, 262, 265, 266, 269, 274, 276, 277, 284, 286, 296, 298, 298, 308, 313, 322, 350, 381, 399, 400, 407, 415, 432, 436, 444, 458, 460, 461, 480, 481, 488, 491, 514, 520, 530, 537, 555, 556, 560, 576, 578, 581, 585, 592, 613, 615, 632, 642, 644, 656, 870, 880, 889, 928, 933, 934, 951, 956, 960, 971, 972, 995, 1018, 1033, 1039, 1043, 1063, 1079, 1088, 1088, 1093, 1101, 1105, 1106], "highest_longitudinal_frequency_at_gamma_cm-1": 1167, "frequencies_at_zone_boundary_cm-1": {"q = (1/2, 1/2, 0)": [67, 67, 74, 74, 95, 95, 106, 106, 115, 115, 131, 131, 136, 136, 142, 142, 154, 154, 171, 171, 179, 179, 187, 187, 192, 192, 206, 206, 216, 216, 220, 220, 229, 229, 234, 234, 245, 245, 255, 255, 260, 260, 261, 261, 270, 270, 282, 282, 287, 287, 296, 296, 312, 312, 320, 320, 378, 378, 390, 390, 419, 419, 442, 442, 454, 454, 460, 460, 478, 478, 491, 491, 516, 516, 539, 539, 557, 557, 567, 567, 580, 580, 592, 592, 614, 614, 641, 641, 652, 652, 879, 879, 920, 920, 934, 934, 957, 957, 964, 964, 995, 995, 1026, 1026, 1045, 1045, 1082, 1082, 1090, 1090, 1100, 1100, 1114, 1114], "q = (0, 0, 1) ≡ (0, 1, 0)": [72, 75, 83, 85, 87, 93, 104, 104, 108, 111, 114, 114, 125, 141, 150, 152, 158, 168, 172, 175, 178, 184, 188, 194, 195, 203, 206, 206, 215, 219, 219, 224, 224, 225, 227, 227, 230, 245, 245, 247, 255, 260, 262, 263, 265, 265, 272, 279, 287, 290, 290, 292, 309, 319, 342, 351, 356, 376, 402, 405, 406, 410, 433, 442, 447, 453, 459, 469, 472, 476, 486, 500, 514, 514, 532, 548, 554, 560, 566, 566, 580, 583, 588, 600, 612, 619, 624, 649, 656, 660, 870, 880, 889, 925, 937, 941, 951, 957, 970, 971, 983, 1005, 1029, 1040, 1044, 1056, 1067, 1070, 1079, 1087, 1092, 1118, 1118, 1125], "q = (1/2, 0, 1/2)": [77, 85, 91, 94, 95, 96, 115, 127, 130, 133, 142, 147, 150, 156, 156, 157, 161, 162, 164, 167, 175, 176, 177, 178, 187, 190, 195, 202, 208, 214, 220, 224, 227, 228, 230, 236, 238, 241, 247, 248, 256, 260, 264, 264, 265, 266, 274, 278, 282, 284, 297, 304, 306, 308, 317, 336, 384, 386, 403, 404, 412, 418, 424, 429, 446, 449, 452, 455, 469, 470, 484, 484, 532, 535, 545, 551, 555, 557, 558, 565, 573, 574, 588, 590, 622, 630, 635, 642, 648, 656, 885, 885, 904, 916, 933, 939, 949, 954, 962, 963, 991, 994, 1023, 1029, 1034, 1048, 1055, 1058, 1077, 1088, 1100, 1119, 1154, 1156], "q = (0, 1/2, 1/2)": [80, 83, 89, 93, 108, 110, 118, 124, 129, 131, 141, 142, 144, 147, 153, 156, 159, 165, 167, 167, 168, 170, 177, 180, 184, 186, 196, 205, 211, 212, 218, 222, 232, 234, 234, 237, 240, 242, 246, 250, 253, 261, 263, 264, 269, 271, 274, 276, 283, 286, 296, 299, 302, 307, 322, 325, 381, 389, 408, 411, 411, 412, 426, 434, 445, 445, 450, 459, 467, 473, 482, 484, 529, 537, 548, 550, 554, 557, 561, 563, 571, 573, 586, 595, 627, 628, 640, 644, 644, 652, 875, 875, 918, 923, 928, 932, 954, 956, 961, 968, 971, 1008, 1022, 1031, 1034, 1037, 1053, 1064, 1084, 1096, 1097, 1115, 1138, 1171]}, "dispersion_cm-1": {"(ζ, 0, 0)": {"ζ = 0": [0, 0, 0, 83, 91, 99, 104, 107, 109, 120, 127, 130, 134, 139, 140, 150, 150, "…", 1088, 1093, 1105, 1106, 1109], "ζ = 1/2*": [56, 58, 86, 88, 89, 92, 99, 101, 116, 122, 127, 129, 131, 135, 138, "…", 1088, 1093, 1112, 1114, 1116], "ζ = 1": [72, 75, 83, 85, 87, 93, 104, 105, 108, 111, 114, 114, 125, 141, 150, "…", 1087, 1092, 1117, 1118, 1125]}, "(0, ζ, 0)": {"ζ = 0": [0, 0, 0, 83, 91, 99, 99, 109, 116, 120, 126, 130, 134, 139, 140, 150, 150, "…", 1093, 1101, 1105, 1106, 1125], "ζ = 1/2*": [42, 43, 82, 83, 86, 101, 101, 107, 108, 120, 121, 126, 126, 132, 136, "…", 1093, 1098, 1103, 1113, 1127], "ζ = 1": [72, 75, 83, 85, 87, 93, 104, 105, 108, 111, 114, 114, 125, 141, 150, "…", 1087, 1092, 1117, 1118, 1125]}, "(0, 0, ζ)": {"ζ = 0": [0, 0, 0, 83, 91, 99, 99, 107, 109, 120, 126, 132, 134, 139, 140, 150, 150, "…", 1088, 1093, 1101, 1106, 1166], "ζ = 1/2*": [74, 80, 90, 93, 104, 119, 120, 124, 126, 131, 133, 136, 145, 148, 150, "…", 1089, 1097, 1123, 1138, 1171], "ζ = 1": [72, 75, 83, 85, 87, 93, 104, 105, 108, 111, 114, 114, 125, 141, 150, "…", 1087, 1092, 1117, 1118, 1125]}}, "density_of_states": {"bin_width_cm-1": 100, "percent_of_modes": [4, 19, 22, 6, 12, 10, 5, 0, 2, 8, 8, 3]}, "mean_frequency_cm-1": 466, "mean_frequency_by_element_cm-1": {"Sr": 118, "Co": 207, "Fe": 254, "P": 637, "O": 512}, "debye_temperature_of_the_mean_frequency_K": 893, "widest_gap_cm-1": 210, "branch_groups": [{"branches": 72, "range_cm-1": [0, 500], "kinetic_energy_percent": {"O": 58, "Co": 16}}, {"branches": 18, "range_cm-1": [514, 660], "kinetic_energy_percent": {"O": 77, "P": 21}}, {"branches": 6, "range_cm-1": [870, 941], "kinetic_energy_percent": {"O": 75, "P": 25}}, {"branches": 18, "range_cm-1": [949, 1172], "kinetic_energy_percent": {"O": 67, "P": 33}}], "zero_point_energy_meV_per_atom": 86.6, "vibrational_free_energy_meV_per_atom": {"50 K": 86, "100 K": 85, "200 K": 78, "298 K": 64, "600 K": -11, "1000 K": -163}, "vibrational_entropy_J_per_K_mol_atoms": {"50 K": 0.9, "100 K": 3.8, "200 K": 10.7, "298 K": 16.7, "600 K": 30.3, "1000 K": 42.0}, "isochoric_heat_capacity_J_per_K_mol_atoms": {"50 K": 2.2, "100 K": 6.8, "200 K": 13.1, "298 K": 16.8, "600 K": 21.8, "1000 K": 23.7}, "isochoric_specific_heat_at_298_K_J_per_g_K": 0.584, "mean_on_site_force_constant_N_per_m": {"Sr": 87, "Co": 183, "Fe": 265, "P": 980, "O": 334}, "rms_displacement_along_one_axis_at_298_K_Å": {"Sr": 0.091, "Co": 0.075, "Fe": 0.066, "P": 0.064, "O": 0.083}, "rms_displacement_along_one_axis_at_0_K_Å": {"Sr": 0.043, "Co": 0.041, "Fe": 0.039, "P": 0.039, "O": 0.056}, "rms_displacement_by_axis_at_298_K_Å": {"Sr": {"a": 0.094, "b": 0.103, "c": 0.075}, "Co": {"a": 0.076, "b": 0.065, "c": 0.082}, "Fe": {"a": 0.057, "b": 0.074, "c": 0.067}, "P": {"a": 0.066, "b": 0.063, "c": 0.063}, "O": {"a": 0.086, "b": 0.081, "c": 0.082}}}, "ground_state": {"method": "r²SCAN+U", "program": "dft", "energy_above_hull_meV_per_atom": 0, "magnetic_order": "antiferromagnetic"}, "notes_on_the_results": {"notes": ["The zone's boundary is listed only where a wave doubles the cell. The softest mode there has 29% of its kinetic energy on O, 28% on Sr, 25% on Co and 13% on P. Sr moves furthest.", "The forces are those of its calculated antiferromagnetic order at 0 K."]}, "run_times": {"this_property": ["r²SCAN+U single point, 147 runs (spin-polarised): from 87 s (76 atoms, 32 k-points) to 6.2 min (152 atoms, 16 k-points) on 16 vCPUs, summing to 9.9 h.", "PBEsol+U single point, 3 runs (76 atoms, spin-polarised): from 23 s (12 k-points) to 54 s (54 k-points) on 16 vCPUs (AMD EPYC), summing to 1.7 min.", "PBEsol+U search for the lowest filling of the orbitals (76 atoms, 4 k-points, spin-polarised, light settings): 3.0 min on 16 vCPUs (AMD EPYC).", "PBEsol+U relaxation (76 atoms, 12 k-points, spin-polarised, 6 steps): 39 s on 16 vCPUs (AMD EPYC).", "PBEsol+U single point with band energies, 2 runs (76 atoms, 54 k-points, spin-polarised): 65 s (bands at 14 k-points) and 2.4 min (bands at 40 k-points) on 16 vCPUs (AMD EPYC).", "PBEsol+U DFPT permittivity and Born charges with their ground state (76 atoms, 45 k-points, 96-point k-mesh for the field's response in a reduced basis, spin-polarised): 32 min on 32 vCPUs (Intel Xeon).", "phonopy, phonon spectrum and thermal properties from given force constants (38 atoms): 31 s on 4 vCPUs (Intel Xeon).", "phonopy, phonon density of states from given force constants (38 atoms): 10 s on 4 vCPUs (Intel Xeon).", "phonopy, phonon dispersion from given force constants (38 atoms): 3 s on 4 vCPUs (Intel Xeon).", "Together these used 178 vCPU-hours."]}}